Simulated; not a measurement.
{"formula": "ZnGa2O4", "space_group": "Fd-3m", "property": "the electronic and static permittivities, Born charges and optical vibrations at Γ", "method": {"name": "the dielectric response, starting from the crystal as relaxed in RPBE", "program": "our DFT code", "run_in": "RPBE", "as_run": ["Our DFT code calculated the response to a field and the vibrations at Γ by perturbation theory in RPBE, for the relaxed crystal."], "by_quantity": ["birefringence: RPBE, of the electrons alone, at long wavelengths; in size", "refractive index: RPBE, of the electrons alone, at long wavelengths"], "in_general": "Perturbation theory gives the electronic permittivity and, except in most magnets, the Born charges. Where it can't take the ground state's functional, another stands in. Harmonic vibrations give the ions' part. Against measurements, r²SCAN's electronic permittivity was typically 5% off (HSE06's 2%), at worst 31% high or 66% low, and the top frequency 3%. Across 120 crystals, r²SCAN's static permittivity was typically 4% off below 20, and 21% above. Our DFT code gives the electrons' response and force constants. A repeat uses VASP. Our own scripts take slopes where runs give only forces or Berry phases, impose symmetry and sum rules, find the modes, and apply Gonze and Lee's formulas."}, "notes": ["Our DFT code calculated the response to a field and the vibrations at Γ by perturbation theory in RPBE, for the relaxed crystal."], "values": {"electronic_permittivity": 4.32, "static_permittivity": 12.6, "refractive_index": 2.079, "birefringence": 0, "lowest_optical_vibration_at_Γ_in_cm⁻¹": 122, "highest_vibration_at_Γ_without_the_longitudinal_shift_in_cm⁻¹": 642, "highest_vibration_at_Γ_with_the_longitudinal_shift_in_cm⁻¹": 642}, "structure": {"origin_choice": 2, "cell": {"a": 8.528}, "sites": [["Zn", "8a", 0.125, 0.125, 0.125], ["Ga", "16d", 0.5, 0.5, 0.5], ["O", "32e", 0.2618, 0.2618, 0.2618]], "relaxed_in": "RPBE", "starting_structure": "a calculated one from the Materials Project"}, "notes_on_the_results": {"notes": ["Electronic permittivity ε∞, with the ions held: 4.32. Well below the gap and above the vibrations, the mean gives a refractive index of 2.079.", "Born charges in e, as means over directions: Zn +2.34, Ga +3.11 (principal values +2.79, +2.79 and +3.74), O −2.14 (principal values −2.41, −2.00 and −2.00).", "Static permittivity, with the ions free and the cell held: 12.6. Of the 8.29 that the ions add to the mean, 4.55 comes from the vibration at 357 cm⁻¹ (kinetic energy 60% O and 39% Ga) and 2.93 from that at 298 cm⁻¹ (64% Ga, 18% O and 18% Zn). The lowest vibration that adds 0.1 or more is at 158 cm⁻¹ (55% Zn and 38% Ga), and adds 0.34. The polar vibrations' mean frequency, weighted by what each adds and taken over inverse squares, is 313 cm⁻¹.", "Optical vibrations at Γ, without the longitudinal shift, in cm⁻¹: 122 (×3), 158* (×3), 169 (×3), 193 (×2), 295 (×3), 298* (×3), 330 (×2), 357* (×3), 371, 377 (×3), 411 (×3), 498* (×3), 504 (×2), 549 (×3), 629, 642. Those marked * are infrared-active. The lowest one's kinetic energy is 95% Ga, and the highest one's 100% O. With the field that a long polar wave brings, the polar vibrations reach 607 cm⁻¹ at most, so the highest frequency is still the 642 of one that isn't polar."]}, "run_times": {"this_calculation": ["Our DFT code, RPBE DFPT Γ-point phonons, permittivity and Born charges with their ground state (14 atoms, 5×5×5 k-mesh, 8×8×8 k-mesh for the field's response in a reduced basis): 2.8 min on 16 vCPUs (Intel Xeon)."]}}